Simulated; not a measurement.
{"subject": "Diffusion of one B adatom on monolayer 1T-HfS₂", "series": ["Adatoms on monolayer 1T-HfS₂, in which the adatom changes", "B adatoms on free-standing monolayers, in which the monolayer changes"], "substrate": "The cell has Hf₁₆S₃₂ and one adatom, in 14.53 × 14.53 Å at 60°, and is 18.4 Å high. The sheet is free-standing, with no atom held, and its unstrained r²SCAN+rVV10 lattice constant is 3.634 Å. The clean slab was relaxed in each semilocal method, also from one random shake, which found nothing lower by over 0.02 eV.", "method": {"r²SCAN+rVV10": "Plane-wave PAW in the DFT code, with a cutoff of 450 eV (the middle of a smooth one), 2 × 2 k-points centred on Γ, Gaussian smearing of 0.01 eV extrapolated to zero, and a dipole correction. Spin is collinear, with a free moment. Each site and saddle is converged to 0.03 eV/Å on DFT's own forces, and each saddle's DFT curvature along its path is negative or nearly zero, unless a doubt says otherwise. Forces had an SCF tolerance of 1e-6 eV an atom, which is looser than the default. Each energy had the default, and the program's search for lower electronic states.", "rev-vdW-DF2": "Converged in the same way at its own lattice constant (-0.1%), with a cutoff of 420 eV. Its points began at r²SCAN+rVV10's, and it had no search of its own for other sites or paths.", "PBEsol": "Converged in the same way at its own lattice constant (-1.0%), with a cutoff of 420 eV. Its points began at r²SCAN+rVV10's, and it had no search of its own for other sites or paths.", "HSE06+D3(BJ)": "Single points on r²SCAN+rVV10's structures, at 420 eV, with the search for lower electronic states. D3 has its published weights, under which its coefficients can jump along a path, so the barriers are HSE06's without it. Only each route's highest saddle was repeated.", "search": "The learned potential PET-MAD-S v1.6.0, corrected to this case's 50 r²SCAN+rVV10 points, proposed the structures. From 8 unlike places it found 5 sites and traced 5 paths between sites. Exchange with the surface's atoms isn't covered. Every energy here is DFT's, but which sites a saddle joins, and the stability of each point in other directions, rest on that corrected potential.", "left_out": "The energies have no zero-point or thermal part, and no spin–orbit coupling. The cell is neutral, and the surface has no defects but those named."}, "known_errors": ["Against 87 measured barriers on flat faces, mostly of metals, r²SCAN+rVV10's median error is 26% (0.08 eV), more often too high than too low, which misses our mark of 20%. Between cases that share an adatom or a substrate and differ by over 0.1 eV, it has the right order in 169 of 186 pairs, with a mean error of 47% of the mean difference. The measurements have errors too, and those of different laboratories sometimes differ severalfold. Only 9 of them aren't on metals (Ge(001), Si(001), TiO2(110), graphene), and there the median error is 31% (0.09 eV), or 26% in PBEsol.", "Against 26 measured adsorption energies of metal atoms, nearly all on metals, r²SCAN+rVV10's median error is 26% (0.53 eV; always guessing the measured median gives 15%), and it binds too strongly in 21. That misses our mark of 10%.", "A harder search from other starts, begun on another potential, was made for 10 random cases of this sort. It changed 1 of 8 barriers by over 0.03 eV (+0.03 eV), and 1 more had a value in only one of the searches. Rearranged structures are only met by chance, and it met one over 0.1 eV below the usual search's lowest in none of those cases. In one its lowest site was 0.4 eV (15%) higher.", "In 5 random cases on sheets, a wider cell changed barriers by a mean of 0.01 eV (2% of their mean size) and at most 0.02 eV, and adsorption energies by a mean of 0.03 eV (1% of their mean size) and at most 0.08 eV. In 1 case the larger cell gave no barrier."], "meanings": "An adsorption energy is from the clean slab and the free atom, and is negative where the atom binds. A barrier for hopping is the highest saddle on the lowest route that was found from the adatom's lowest site to a copy of it, less that site's energy. A structure counts as rearranged, and not as a site, if an atom of the slab has left its place, or if the adatom lies over 2 Å below where it would touch the slab from above (by covalent radii).", "doubts": ["Some of these results are doubtful; see the notes after them."], "energies_eV": {"barrier for hopping, in the easiest direction": {"r²SCAN+rVV10": 0.433, "rev-vdW-DF2": 0.604, "PBEsol": 0.823, "HSE06": 0.376}, "adsorption energy": {"r²SCAN+rVV10": -3.047, "rev-vdW-DF2": -3.442, "PBEsol": -4.321, "HSE06+D3(BJ)": -3.02}}, "agreement_between_methods": ["The barrier for hopping spans 0.447 eV among these 4 methods, or 80% of their mean size.", "The adsorption energy spans 1.301 eV among these 4 methods, or 38% of their mean size.", "They agree on the sign of each energy that more than one of them gives."], "rates_per_second": {"about": "At 25, 100, 250 and 400 °C, for crossing one copy of that saddle from the site that its barrier counts from, by transition-state theory with no tunnelling or recrossing. The prefactors haven't been checked against measurements, and an error of 0.1 eV in a barrier changes a rate 49-fold at 25 °C and 5.6-fold at 400 °C.", "hopping, in the easiest direction": {"prefactor": "6.2e12, 7.8e12, 1.1e13, 1.4e13 (assumed to be kT/h, so these rates may be tenfold off or more)", "r²SCAN+rVV10": "3.0e5, 1.1e7, 7.3e8, 8.0e9", "rev-vdW-DF2": "3.8e2, 5.4e4, 1.7e7, 4.2e8", "PBEsol": "7.6e-2, 6.0e1, 1.3e5, 9.7e6", "HSE06": "2.7e6, 6.5e7, 2.6e9, 2.1e10", "fastest_over_slowest": "3.6e7, 1.1e6, 2.0e4, 2.2e3"}}, "routes_in_r²SCAN+rVV10": {"barrier for hopping, in the easiest direction": "Routes of this height span the whole plane. On the corrected potential one of them has 4 moves, of 0.4, 1.5, 1.5 and 0.4 Å, and advances by (1.8, 3.1) Å."}, "sites_and_saddles_in_r²SCAN+rVV10": {"lowest site": {"place": "the site above a chalcogen of the lower plane", "nearest_neighbours_A": "3 S at 1.91, 2 Hf at 2.53, 1 Hf at 2.54", "height_over_the_clean_slab's_outermost_atom_A": -0.12, "most_displaced_atom_of_the_slab": "S, by 0.40 Å", "adatom's_Bader_charge_e": 0.86, "adatom's_Hirshfeld_moment_muB": 0.0, "atoms_around_the_adatom_A": "B 0.00 0.00 0.00; S 0.00 1.90 0.24; S 1.64 -0.95 0.24; S -1.64 -0.95 0.24; Hf -1.73 1.00 -1.56; Hf 0.00 -2.00 -1.56; Hf 1.73 1.00 -1.56; S 0.00 0.00 -3.15; S -3.53 2.04 0.04; S 0.00 -4.08 0.04; S 3.54 2.04 0.04"}, "saddle of the hop": {"energy_over_the_lowest_site_eV": 0.433, "place": "0.8 Å from the site above a chalcogen of the lower plane", "nearest_neighbours_A": "1 S at 1.81, 1 S at 1.87, 1 Hf at 2.30, 1 Hf at 2.44", "height_over_the_clean_slab's_outermost_atom_A": -0.29, "most_displaced_atom_of_the_slab": "Hf, by 0.67 Å", "adatom's_Bader_charge_e": 0.53, "adatom's_Hirshfeld_moment_muB": 0.2, "cell's_moment_muB": 1.0, "highest_filled_and_lowest_empty_level_at_the_sampled_k_points_from_the_vacuum_eV": {"r²SCAN+rVV10": [-5.57, -5.18], "HSE06+D3(BJ)": [-5.72, -5.01]}, "adatom's_rough_share_of_the_motion_along_the_path": 0.47, "atoms_around_the_adatom_A": "B 0.00 0.00 0.00; S -1.62 -0.13 0.79; S 1.82 -0.34 0.29; Hf 0.37 -1.36 -1.81; Hf -1.38 1.66 -1.13; Hf 1.99 1.80 -1.21; S 0.33 2.95 0.30; S 0.33 0.91 -2.95; S 0.31 -3.28 -0.01; Hf -3.40 -1.35 -1.01; S -1.69 -2.35 -2.68; S -3.31 0.70 -2.46"}, "other site 1": {"energy_over_the_lowest_site_eV": 0.024, "place": "0.5 Å from the site above a chalcogen of the lower plane", "nearest_neighbours_A": "2 S at 1.90, 1 S at 1.93, 1 Hf at 2.28, 2 Hf at 2.47", "height_over_the_clean_slab's_outermost_atom_A": -0.85, "most_displaced_atom_of_the_slab": "Hf, by 0.62 Å", "adatom's_Bader_charge_e": 0.67, "adatom's_Hirshfeld_moment_muB": 0.01, "cell's_moment_muB": 0.5, "atoms_around_the_adatom_A": "B 0.00 0.00 0.00; S 1.62 -0.62 0.78; S -1.62 -0.62 0.78; S 0.00 0.44 -1.88; Hf 0.00 -2.02 -1.04; Hf 1.76 1.69 -0.37; Hf -1.76 1.69 -0.37; S 0.00 2.87 1.05; S 0.00 -3.74 0.69; Hf -3.65 -1.59 -0.70; Hf 3.65 -1.59 -0.70; S -3.54 0.59 -1.94; S 3.54 0.59 -1.94; S -1.96 -2.79 -2.26; S 1.96 -2.79 -2.26"}, "other site 2": {"energy_over_the_lowest_site_eV": 0.141, "place": "0.4 Å from the site above a chalcogen of the lower plane", "nearest_neighbours_A": "2 S at 1.84, 1 Hf at 2.39, 2 Hf at 2.44", "height_over_the_clean_slab's_outermost_atom_A": -0.19, "most_displaced_atom_of_the_slab": "Hf, by 0.39 Å", "adatom's_Bader_charge_e": 0.52, "adatom's_Hirshfeld_moment_muB": 0.22, "cell's_moment_muB": 1.0, "highest_filled_and_lowest_empty_level_at_the_sampled_k_points_from_the_vacuum_eV": {"r²SCAN+rVV10": [-5.56, -5.08]}, "atoms_around_the_adatom_A": "B 0.00 0.00 0.00; S 0.21 1.79 0.34; S -1.45 -1.08 0.34; Hf -1.51 0.87 -1.63; Hf 2.06 0.67 -1.13; Hf 0.45 -2.12 -1.12; S 2.45 -1.42 0.32; S 0.43 -0.25 -2.89; S -3.21 1.85 0.02"}}, "clean_surface": {"band_edges_on_a_Γ_centred_3x3_mesh_from_the_vacuum_eV": {"r²SCAN+rVV10": [-6.71, -5.08], "HSE06+D3(BJ)": [-7.02, -4.89]}, "the_same_at_the_k_points_of_the_adatom's_runs,_which_can_miss_the_edges": {"r²SCAN+rVV10": [-6.71, -5.08], "HSE06+D3(BJ)": [-7.02, -4.89]}}, "free_atom": {"moment_muB": {"r²SCAN+rVV10": 1.0, "rev-vdW-DF2": 1.0, "PBEsol": 1.0, "HSE06+D3(BJ)": 1.0}}, "notes_on_the_results": {"doubts": ["In r²SCAN+rVV10 the lowest site and other site 1 have partly filled or nearly touching levels, so the energy and moment there may depend on the cell and the k-mesh, and no polaron was sought.", "For the lowest site, the program warned in HSE06+D3(BJ) of excitonic instability.", "In HSE06+D3(BJ) the lowest site has partly filled or nearly touching levels, so the energy and moment there may depend on the cell and the k-mesh, and no polaron was sought."]}, "run_times": ["r²SCAN+rVV10 scan of a sheet's lattice constant in the DFT code (3 atoms): 15 s on 8 vCPUs (AMD EPYC).", "r²SCAN+rVV10 relaxation of a clean slab (48 atoms): 100 s on 16 vCPUs (AMD EPYC).", "search for sites and paths on the learned potential PET-MAD-S v1.6.0 (49 atoms): 74 s on 8 vCPUs (AMD EPYC).", "r²SCAN+rVV10 single points that steer the search in the DFT code, 7 runs (49 atoms): 9 to 17 s each on one H100.", "search for sites and paths on the learned potential PET-MAD-S v1.6.0, corrected to the DFT points so far, 5 runs (49 atoms): 131 to 368 s each on 8 vCPUs (AMD EPYC, Intel Xeon).", "r²SCAN+rVV10 points that settle a minimum, and its search for lower states, in the DFT code, 4 runs (49 atoms): 48 to 92 s each on one H100.", "r²SCAN+rVV10 points that settle a saddle, and its search for lower states, in the DFT code, 3 runs (49 atoms): 38 to 86 s each on one H100.", "r²SCAN+rVV10 single point of a clean slab, with the search for lower states, in the DFT code (48 atoms): 96 s on 16 vCPUs (AMD EPYC).", "r²SCAN+rVV10 states of a free atom in the DFT code (1 atoms): 117 s on 8 vCPUs (AMD EPYC).", "r²SCAN+rVV10 single point of a clean slab, for its band edges, in the DFT code (48 atoms): 9 s on one H200.", "rev-vdW-DF2 scan of a sheet's lattice constant in the DFT code (3 atoms): 22 s on 8 vCPUs (AMD EPYC).", "rev-vdW-DF2 relaxation of a clean slab, 2 runs (48 atoms): 21 to 74 s each on 16 vCPUs (AMD EPYC).", "rev-vdW-DF2 single point of a clean slab, with the search for lower states, in the DFT code (48 atoms): 48 s on 16 vCPUs (AMD EPYC).", "rev-vdW-DF2 states of a free atom in the DFT code (1 atoms): 83 s on 8 vCPUs (AMD EPYC).", "rev-vdW-DF2 points that settle a saddle, and its search for lower states, in the DFT code, 2 runs (49 atoms): 40 to 47 s each on one H100.", "rev-vdW-DF2 points that settle a minimum, and its search for lower states, in the DFT code, 3 runs (49 atoms): 26 to 41 s each on one H100.", "PBEsol scan of a sheet's lattice constant in the DFT code (3 atoms): 12 s on 8 vCPUs (AMD EPYC).", "PBEsol relaxation of a clean slab, 2 runs (48 atoms): 11 to 49 s each on 16 vCPUs (AMD EPYC).", "PBEsol single point of a clean slab, with the search for lower states, in the DFT code (48 atoms): 43 s on 16 vCPUs (AMD EPYC).", "PBEsol states of a free atom in the DFT code (1 atoms): 43 s on 8 vCPUs (AMD EPYC).", "PBEsol points that settle a saddle, and its search for lower states, in the DFT code, 2 runs (49 atoms): 47 to 49 s each on one H100.", "PBEsol points that settle a minimum, and its search for lower states, in the DFT code, 3 runs (49 atoms): 25 to 44 s each on one H100.", "HSE06+D3(BJ) single point of a clean slab, with the search for lower states, in the DFT code (48 atoms): 32 s on one H200.", "HSE06+D3(BJ) states of a free atom in the DFT code (1 atoms): 96 s on 8 vCPUs (AMD EPYC).", "HSE06+D3(BJ) single point of a clean slab, for its band edges, in the DFT code (48 atoms): 13 s on one H200.", "HSE06+D3(BJ) single points, with the search for lower states, in the DFT code (49 atoms): 65 s on one H100."]}